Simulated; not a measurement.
{"formula": "NaZnPO4", "space_group": "P2_1/c", "property": "point defect", "of": {"defect": "Li on Zn's site"}, "method": {"name": "HSE06 supercell at one k-point, with the atoms held where r²SCAN left them after a search in PBEsol, and corrected for its size", "program": "VASP 6.6.1, with our DFT code for the band gap and the permittivities, and pydefect 0.10.1 for the correction", "known_error": "Only two deep acceptors' levels were checked, which were 0.06 and 0.13 eV deeper than measured; it binds localised holes less deeply than our study in r²SCAN, by up to 2 eV in the widest gaps."}, "notes": ["Charges from +3 to −1 were calculated, in a supercell of 112 atoms whose images lie 12.4 Å apart. There, at one mean-value k-point, away from Γ, VASP relaxed 17 defect structures with PBEsol, and then, with r²SCAN, the best at each charge that the defect held. A relaxation stops, often at its first step in the second functional, once it is predicted to gain under 4 meV more in the first or 8 meV in the second, and that gain is counted. One that runs out of steps may have up to 50 meV left. The size correction (after Kumagai and Oba) uses a static permittivity of 4.7 to 5.8 by axis.", "Only the nearest neighbours are listed, so longer bonds may be left out.", "The remaining notes are on the crystal's structure and ground state.", "The gap in r²SCAN is typically 20 to 30% too narrow, by our tests."], "caution": "Some of these results are doubtful; see the notes after them.", "values": {"host_band_gap_eV": 5.87, "stable_charges": [0, -1], "further_charges_may_be_stable": true, "transition_levels": [{"charges": "0/-1", "above_valence_band_eV": 0.83, "below_conduction_band_eV": 5.04}]}, "structure": {"cell": {"a": 5.201, "b": 9.957, "c": 8.991, "beta": 124.95}, "sites": [["Na", "4e", 0.2007, 0.1164, 0.4841], ["Zn", "4e", 0.3019, 0.6699, 0.5068], ["P", "4e", 0.4202, 0.0983, 0.2195], ["O", "4e", 0.1126, 0.1265, 0.202], ["O", "4e", 0.3055, 0.6441, 0.087], ["O", "4e", 0.4164, 0.1745, 0.0701], ["O", "4e", 0.4724, 0.553, 0.714]], "relaxed_in": "r²SCAN", "starting_structure": "a calculated one from the Materials Project"}, "ground_state": {"method": "r²SCAN", "program": "our DFT code", "energy_above_hull_meV_per_atom": 0, "magnetic_order": "none"}, "notes_on_the_results": {"notes": ["VASP then ran HSE06 on two of the defect's structures and on the perfect cell, with the atoms held. Those are the states that were stable in r²SCAN or might become so, and the hybrid hasn't tested any other charge. The valence-band top is the perfect cell's highest level, moved by r²SCAN's step from its k-point to the true top, and the gap of 5.9 eV is HSE06's by our DFT code.", "As the Fermi level rises through the gap, the defect's charge goes from 0 to −1. (0/−1) lies 0.83 eV above the valence-band top and 5.04 eV below the conduction-band bottom. No positive state was found to be stable in the gap (but no starting structure put a second hole into the first one's distortion).", "Counting from the valence-band top, the study from r²SCAN's energies, in the same gap, has (0/−1) at 1.97 eV. That study's energy at a charge of 0 isn't plain r²SCAN's, whose self-interaction tends to spread a carrier. The trapped hole's energy is taken from its orbital, as calculated in the same structure without that carrier.", "At a charge of −1, it has 4 O at 1.93 to 2.05 Å, where Zn had 4 O at 1.93 to 1.98 Å. At a charge of 0, with one unpaired electron and 66% of the atoms' spin on one O, it has 4 O at 1.87 to 2.16 Å, where Zn had 4 O at 1.93 to 1.98 Å, and lies 0.3 Å off the site.", "With self-interaction taken out, the study in r²SCAN traps a hole 1.97 eV from the valence-band top, at a charge of 0. Methods can differ by half an eV or more on such a carrier, even on one structure.", "HSE06 often makes so wide a gap too narrow, by a few tenths of an eV or, in the widest, by over 2 eV, so levels may lie further from one edge or both than is given, and one just inside the true gap may be missed.", "Another form of this crystal is 1 meV per atom lower, so this one may be unstable to a distortion that this supercell can't hold."]}, "run_times": {"this_property": ["Our DFT code, r²SCAN single point (28 atoms, 24 k-points): 13 s on 4 vCPUs (AMD EPYC).", "Our DFT code, HSE06 single point with band energies (28 atoms, 12 k-points, bands at 2 k-points): 97 s on 16 vCPUs (AMD EPYC).", "Our DFT code, r²SCAN single point with band energies (28 atoms, 72 k-points, bands at 4 k-points): 10 s on 16 vCPUs (AMD EPYC).", "Our DFT code, r²SCAN DFPT Γ-point phonons, permittivity and Born charges with their ground state (28 atoms, 24 k-points, further k-points of its own for the field's response): 45 s on 16 vCPUs (AMD EPYC).", "pydefect, finite-size charge corrections, 29 runs: 2 to 3 s each on 4 vCPUs (AMD EPYC), summing to 75 s.", "Its runs, timed or not, include those on the perfect crystal, and the semilocal search for the defect's structures."]}}